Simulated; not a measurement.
{"material": "Ru(0001) on Ca-ended CaSnO₃(010) (orthorhombic perovskite structure)", "family": "metal films on oxides and halides", "design": {"metal": "Ru(0001)", "substrate": "CaSnO3(010):Ca"}, "interface": "Ru(0001) on Ca-ended CaSnO₃(010) (orthorhombic perovskite structure)", "metal_structure": "hcp", "model": "A clean film on a clean face, at 0 K. It is strained to a common cell with at least six of its atoms to a layer, and never to a smaller one or a multiple of that, even where the two lattices match, so it usually meets the face at many different sites. The work of adhesion is the work to part them, or twice the metal's surface energy if that is less. The contact angle follows from it by the Young–Dupré equation.", "method": "r²SCAN+rVV10 with PAW at 450 eV, in the DFT code. The learned potential PET-MAD searched for the face's reconstruction and the film's placing, and DFT relaxed the lowest that it found, with the ceramic's lower half held and the film's outer layers rigid. There is no dipole correction. Each material's crystal and surface energy, and an insulator's band edges, were calculated once beforehand, and aren't among this design's timed runs.", "check_against_measurements": {"summary": "The work of adhesion was compared with published wetting, mostly read at second hand (Harding 1970, Ogino 1973, Li 1992, Gladkikh 2015, and others). Nearly all is of liquid drops, whose works were divided by 0.78, the median ratio of the liquids' measured tensions to the calculated surface energies. On 46 pairs, changes were 0.73 J/m² off, against 0.84 for predicting none, but changes of substrate alone were no better than predicting none, and Fe, Co and Ni on silica came out about 1 J/m² too low. So the least change is supported only for a change of metal. A single contact angle, fitted to all pairs, does better, at 0.60. Pairs that reacted in the laboratory were left out, though some are allowed here, such as Ti on MgO. The angle was not scored, and the height and the barrier are unchecked. Three pairs that were found later, on Y₂O₃ and BaTiO₃, were missed by 0.4 to 0.6 J/m², and leave those figures nearly as they are. Only 16 of the listed crystals were compared, so the rest are unchecked, as are films of Sb, Bi and compounds.", "properties": {"work of adhesion": {"bar": "missed, with an error in a change of 0.73 J/m² where at most 0.45 was allowed, and 73% of signs right where 80% were needed", "least_change_taken_as_resolved": "0.8 J/m²"}}, "failed": {"a work of adhesion's change between two substrates": "an error in a change of 0.68 J/m², against a bar of 0.45 and 0.60 for predicting no change"}}, "warnings": ["This face's ending names its highest atoms, or an ionic crystal's highest cation, which needn't make up its whole outer plane.", "A barrier below about 1 eV may be no barrier at all, since r²SCAN's Fermi level stops near its own conduction edge, which lies up to 0.8 eV below HSE06's."], "work_of_adhesion_J_per_m2": 1.21, "work_to_part_J_per_m2": 1.21, "work_to_part_before_sides_relax_J_per_m2": 1.63, "work_to_part_by_PET_MAD_J_per_m2": 0.89, "given_back_as_sides_relax_J_per_m2": {"film": 0.34, "ceramic": 0.08}, "contact_angle_degrees": 129, "metal_surface_energy_J_per_m2": 3.24, "ceramic_surface_energy_mean_of_both_faces_J_per_m2": 1.57, "first_layer_above_highest_ceramic_atom_angstrom": 2.37, "first_layer_to_nearest_ceramic_atom": {"Ru–Ca": {"least_angstrom": 2.81, "mean_angstrom": 3.11, "film_atoms": 10, "film_atoms_near_the_least": 6, "near_means_within_angstrom": 0.35}, "Ru–O": {"least_angstrom": 2.09, "mean_angstrom": 2.95, "film_atoms": 10, "film_atoms_near_the_least": 3, "near_means_within_angstrom": 0.35}, "Ru–Sn": {"least_angstrom": 3.99, "mean_angstrom": 4.65, "film_atoms": 10, "film_atoms_near_the_least": 2, "near_means_within_angstrom": 0.35}}, "in_the_top_angstrom_of_a_cell_of_the_bare_face": "2 O and 2 Ca", "area_angstrom2": 62.3, "film_principal_strains": [0.061, -0.0662], "angle_as_laid_between_film_shortest_in_plane_bond_and_face_shortest_repeat_degrees": 0.0, "k_mesh": [5, 2, 1], "electron_barrier_with_HSE06_edges_eV": 0.61, "ceramic_HSE06_gap_on_its_mesh_eV": 4.28, "barrier_range_over_the_middle_atoms_eV": 0.35, "barrier_definition": "The bulk's HSE06 conduction edge, lined up on the electrostatic potential at the slab's middle atoms, less the slab's r²SCAN+rVV10 Fermi level. The range is the span of those atoms' line-ups. That span is between single sites of a thin, relaxed slab, and isn't the mean's error. In 173 test designs the innermost atoms alone moved the mean by at most about 0.25 eV.", "bulk_HSE06_and_r2SCAN_edges_seconds_on_16_CPUs": 194, "crystals": ["CaSnO₃ is indexed in Pnma, with a = 5.670 Å, b = 7.870 Å, c = 5.498 Å, as DFT relaxed it. It started from the Crystallography Open Database's entry 9015404, which PET-MAD relaxed first."], "structure_relaxed_by_PET_MAD": {"cell_angstrom": [[5.498, 0.0, 0.0], [0.0, 11.341, 0.0], [0.0, 0.0, 34.08]], "elements": ["Ca", "Ca", "Ca", "Ca", "O", "O", "O", "O", "O", "O", "O", "O", "Sn", "Sn", "Sn", "Sn", "O", "O", "O", "O", "Ca", "Ca", "Ca", "Ca", "O", "O", "O", "O", "O", "O", "O", "O", "Sn", "Sn", "Sn", "Sn", "O", "O", "O", "O", "Ca", "Ca", "Ca", "Ca", "O", "O", "O", "O", "O", "O", "O", "O", "Sn", "Sn", "Sn", "Sn", "O", "O", "O", "O", "Ca", "Ca", "Ca", "Ca", "O", "O", "O", "O", "O", "O", "O", "O", "Sn", "Sn", "Sn", "Sn", "O", "O", "O", "O", "Ru", "Ru", "Ru", "Ru", "Ru", "Ru", "Ru", "Ru", "Ru", "Ru", "Ru", "Ru", "Ru", "Ru", "Ru", "Ru", "Ru", "Ru", "Ru", "Ru", "Ru", "Ru", "Ru", "Ru", "Ru", "Ru", "Ru", "Ru", "Ru", "Ru", "Ru", "Ru", "Ru", "Ru", "Ru", "Ru", "Ru", "Ru", "Ru", "Ru"], "positions_angstrom": [[2.822, 10.996, 19.548], [2.768, 5.372, 19.532], [5.464, 8.166, 19.498], [5.487, 2.558, 19.52], [3.237, 8.605, 19.728], [3.335, 3.159, 19.782], [4.974, 5.878, 19.77], [4.991, 0.295, 19.779], [1.625, 6.836, 18.156], [1.71, 1.164, 18.21], [1.118, 9.679, 18.203], [1.127, 4.01, 18.18], [2.723, 8.493, 17.705], [2.773, 2.848, 17.765], [0.034, 11.367, 17.781], [0.003, 5.657, 17.737], [3.826, 10.226, 17.416], [3.811, 4.578, 17.333], [4.434, 7.4, 17.358], [4.473, 1.757, 17.355], [2.807, 5.951, 15.696], [2.827, 0.298, 15.744], [5.424, 8.809, 15.718], [5.452, 3.125, 15.701], [2.185, 8.292, 15.756], [2.215, 2.617, 15.785], [0.555, 11.132, 15.796], [0.552, 5.452, 15.766], [4.401, 7.344, 14.231], [4.407, 1.67, 14.229], [3.851, 10.174, 14.25], [3.844, 4.507, 14.218], [-0.002, -0.01, 13.776], [-0.006, 5.66, 13.766], [2.756, 8.496, 13.761], [2.758, 2.82, 13.772], [1.072, 9.619, 13.394], [1.072, 3.942, 13.398], [1.679, 6.781, 13.389], [1.683, 1.106, 13.399], [2.671, 11.034, 11.799], [2.671, 5.364, 11.799], [0.078, 8.199, 11.799], [0.078, 2.528, 11.799], [3.321, 8.724, 11.799], [3.321, 3.053, 11.799], [4.925, 5.888, 11.799], [4.925, 0.218, 11.799], [1.653, 6.813, 10.271], [1.653, 1.143, 10.271], [1.094, 9.648, 10.271], [1.094, 3.978, 10.271], [2.748, 8.496, 9.84], [2.748, 2.826, 9.84], [5.497, 11.331, 9.84], [5.497, 5.661, 9.84], [3.848, 10.178, 9.361], [3.848, 4.507, 9.361], [4.397, 7.342, 9.36], [4.397, 1.672, 9.36], [2.863, 5.959, 7.794], [2.863, 0.289, 7.794], [5.381, 8.794, 7.794], [5.381, 3.124, 7.794], [2.163, 8.29, 7.878], [2.163, 2.62, 7.878], [0.584, 11.125, 7.878], [0.584, 5.455, 7.878], [4.324, 7.276, 6.255], [4.324, 1.606, 6.255], [3.92, 10.112, 6.255], [3.92, 4.441, 6.255], [0.097, 0.029, 5.933], [0.097, 5.699, 5.933], [2.649, 8.534, 5.933], [2.649, 2.864, 5.933], [1.015, 9.614, 5.5], [1.015, 3.944, 5.5], [1.73, 6.779, 5.5], [1.73, 1.109, 5.5], [10.393, 5.679, 21.933], [7.649, 5.832, 22.352], [5.808, 7.936, 22.31], [8.284, 8.173, 21.665], [6.861, 10.244, 22.254], [5.206, 12.406, 22.12], [9.722, 10.117, 22.297], [7.876, 12.54, 22.233], [6.442, 14.854, 22.214], [9.076, 14.717, 22.004], [6.13, 4.97, 24.282], [9.046, 4.863, 24.202], [7.109, 7.295, 24.399], [9.801, 7.218, 24.273], [8.316, 9.445, 24.278], [6.582, 11.797, 24.307], [5.565, 9.458, 24.36], [9.343, 11.785, 24.282], [7.765, 14.068, 24.29], [5.018, 14.016, 24.178], [10.16, 5.712, 26.452], [7.412, 5.712, 26.452], [5.762, 7.98, 26.452], [8.511, 7.98, 26.452], [6.862, 10.248, 26.452], [5.212, 12.516, 26.452], [9.611, 10.248, 26.452], [7.961, 12.516, 26.452], [6.312, 14.784, 26.452], [9.061, 14.784, 26.452], [6.129, 4.956, 28.58], [8.878, 4.956, 28.58], [7.228, 7.224, 28.58], [9.977, 7.224, 28.58], [8.328, 9.492, 28.58], [6.678, 11.76, 28.58], [5.579, 9.492, 28.58], [9.427, 11.76, 28.58], [7.778, 14.028, 28.58], [5.029, 14.028, 28.58]]}, "structure_relaxed_by_DFT": {"cell_angstrom": [[5.498, 0.0, 0.0], [0.0, 11.341, 0.0], [0.0, 0.0, 34.08]], "elements": ["Ca", "Ca", "Ca", "Ca", "O", "O", "O", "O", "O", "O", "O", "O", "Sn", "Sn", "Sn", "Sn", "O", "O", "O", "O", "Ca", "Ca", "Ca", "Ca", "O", "O", "O", "O", "O", "O", "O", "O", "Sn", "Sn", "Sn", "Sn", "O", "O", "O", "O", "Ca", "Ca", "Ca", "Ca", "O", "O", "O", "O", "O", "O", "O", "O", "Sn", "Sn", "Sn", "Sn", "O", "O", "O", "O", "Ca", "Ca", "Ca", "Ca", "O", "O", "O", "O", "O", "O", "O", "O", "Sn", "Sn", "Sn", "Sn", "O", "O", "O", "O", "Ru", "Ru", "Ru", "Ru", "Ru", "Ru", "Ru", "Ru", "Ru", "Ru", "Ru", "Ru", "Ru", "Ru", "Ru", "Ru", "Ru", "Ru", "Ru", "Ru", "Ru", "Ru", "Ru", "Ru", "Ru", "Ru", "Ru", "Ru", "Ru", "Ru", "Ru", "Ru", "Ru", "Ru", "Ru", "Ru", "Ru", "Ru", "Ru", "Ru"], "positions_angstrom": [[2.792, 11.0, 19.504], [2.744, 5.35, 19.486], [5.448, 8.144, 19.472], [5.459, 2.563, 19.473], [3.23, 8.626, 19.704], [3.297, 3.125, 19.693], [4.95, 5.864, 19.686], [4.969, 0.299, 19.724], [1.625, 6.813, 18.096], [1.697, 1.14, 18.125], [1.087, 9.657, 18.151], [1.09, 3.982, 18.089], [2.715, 8.487, 17.7], [2.759, 2.838, 17.726], [0.01, 11.356, 17.754], [-0.018, 5.653, 17.704], [3.817, 10.209, 17.357], [3.81, 4.554, 17.254], [4.409, 7.384, 17.295], [4.44, 1.726, 17.279], [2.802, 5.972, 15.695], [2.819, 0.309, 15.746], [5.411, 8.82, 15.721], [5.437, 3.142, 15.704], [2.171, 8.298, 15.734], [2.192, 2.614, 15.744], [0.552, 11.123, 15.763], [0.552, 5.459, 15.73], [4.404, 7.364, 14.201], [4.413, 1.692, 14.197], [3.834, 10.195, 14.219], [3.827, 4.53, 14.185], [-0.003, -0.001, 13.775], [-0.008, 5.669, 13.762], [2.747, 8.507, 13.762], [2.75, 2.829, 13.768], [1.073, 9.635, 13.359], [1.074, 3.96, 13.361], [1.668, 6.8, 13.357], [1.671, 1.123, 13.362], [2.671, 11.034, 11.799], [2.671, 5.364, 11.799], [0.078, 8.199, 11.799], [0.078, 2.528, 11.799], [3.321, 8.724, 11.799], [3.321, 3.053, 11.799], [4.925, 5.888, 11.799], [4.925, 0.218, 11.799], [1.653, 6.813, 10.271], [1.653, 1.143, 10.271], [1.094, 9.648, 10.271], [1.094, 3.978, 10.271], [2.748, 8.496, 9.84], [2.748, 2.826, 9.84], [5.497, 11.331, 9.84], [5.497, 5.661, 9.84], [3.848, 10.178, 9.361], [3.848, 4.507, 9.361], [4.397, 7.342, 9.36], [4.397, 1.672, 9.36], [2.863, 5.959, 7.794], [2.863, 0.289, 7.794], [5.381, 8.794, 7.794], [5.381, 3.124, 7.794], [2.163, 8.29, 7.878], [2.163, 2.62, 7.878], [0.584, 11.125, 7.878], [0.584, 5.455, 7.878], [4.324, 7.276, 6.255], [4.324, 1.606, 6.255], [3.92, 10.112, 6.255], [3.92, 4.441, 6.255], [0.097, 0.029, 5.933], [0.097, 5.699, 5.933], [2.649, 8.534, 5.933], [2.649, 2.864, 5.933], [1.015, 9.614, 5.5], [1.015, 3.944, 5.5], [1.73, 6.779, 5.5], [1.73, 1.109, 5.5], [10.401, 5.652, 21.891], [7.705, 5.767, 22.281], [5.805, 7.93, 22.255], [8.253, 8.138, 21.676], [6.844, 10.238, 22.184], [5.288, 12.398, 22.079], [9.697, 10.136, 22.228], [7.994, 12.52, 22.196], [6.424, 14.85, 22.156], [9.099, 14.743, 22.015], [6.18, 4.953, 24.207], [9.058, 4.873, 24.183], [7.176, 7.266, 24.296], [9.862, 7.219, 24.229], [8.281, 9.481, 24.201], [6.68, 11.764, 24.199], [5.575, 9.467, 24.281], [9.425, 11.763, 24.21], [7.751, 14.074, 24.224], [5.042, 14.026, 24.142], [10.2, 5.701, 26.351], [7.452, 5.701, 26.351], [5.802, 7.969, 26.351], [8.551, 7.969, 26.351], [6.902, 10.237, 26.351], [5.253, 12.506, 26.351], [9.651, 10.237, 26.351], [8.001, 12.506, 26.351], [6.352, 14.774, 26.351], [9.101, 14.774, 26.351], [6.169, 4.945, 28.479], [8.918, 4.945, 28.479], [7.268, 7.213, 28.479], [10.017, 7.213, 28.479], [8.368, 9.482, 28.479], [6.719, 11.75, 28.479], [5.619, 9.482, 28.479], [9.467, 11.75, 28.479], [7.818, 14.018, 28.479], [5.069, 14.018, 28.479]]}, "run_times": ["search of a film's placings with PET-MAD (120 atoms): 87 s on 16 vCPUs (AMD EPYC).", "r²SCAN+rVV10 relaxation of a slab, 5 runs (40 to 120 atoms): 46 to 552 s each on 16 vCPUs (AMD EPYC).", "r²SCAN+rVV10 levels of a slab (120 atoms): 116 s on 16 vCPUs (AMD EPYC)."]}